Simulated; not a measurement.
{"formula": "BaRuO3", "space_group": "Cm", "property": "the electronic and static permittivities, Born charges and optical vibrations at Γ", "method": {"name": "the dielectric response, starting from the crystal as relaxed in B3LYP", "program": "our DFT code", "in_general": "Perturbation theory gives the electronic permittivity and, except in most magnets, the Born charges. Where it can't take the ground state's functional, another stands in. Harmonic vibrations give the ions' part. Against measurements, r²SCAN's electronic permittivity was typically 5% off (HSE06's 2%), at worst 31% high or 66% low, and the top frequency 3%. Across 120 crystals, r²SCAN's static permittivity was typically 4% off below 20, and 21% above. Our DFT code gives the electrons' response and force constants. A repeat uses VASP. Our own scripts take slopes where runs give only forces or Berry phases, impose symmetry and sum rules, find the modes, and apply Gonze and Lee's formulas."}, "values": {"electronic_permittivity": null, "static_permittivity": null, "refractive_index": null, "birefringence": null, "lowest_optical_vibration_at_Γ_in_cm⁻¹": null, "highest_vibration_at_Γ_without_the_longitudinal_shift_in_cm⁻¹": null, "highest_vibration_at_Γ_with_the_longitudinal_shift_in_cm⁻¹": null}, "structure": {"cell": {"a": 10.077, "b": 5.88, "c": 8.042, "beta": 114.2}, "sites": [["Ba", "2a", 0, 0, 0], ["Ba", "2a", 0.2123, 0, 0.6588], ["Ba", "2a", 0.431, 0, 0.3091], ["Ru", "2a", 0.5963, 0, 0.8047], ["Ru", "2a", 0.7209, 0, 0.1607], ["Ru", "2a", 0.8266, 0, 0.5086], ["O", "2a", 0.5132, 0, 0.9922], ["O", "2a", 0.6895, 0, 0.6403], ["O", "2a", 0.9265, 0, 0.3336], ["O", "4b", 0.1963, 0.2703, 0.3339], ["O", "4b", 0.2339, 0.2701, 0.9783], ["O", "4b", 0.4532, 0.2578, 0.6686]], "relaxed_in": "B3LYP", "starting_structure": "a calculated one from the Materials Project"}, "notes_on_the_results": {"notes": ["Permittivity: no result. Its electrons found their state only from a start with a U, so the response's own runs could settle in another."]}, "run_times": {"this_calculation": ["Our DFT code, r²SCAN single point, 2 runs (15 atoms, spin-polarised): 25 s (108 k-points) and 1.7 min (450 k-points) on 16 vCPUs."]}}